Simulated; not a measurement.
{"formula": "MnZr(AsO4)2", "space_group": "I-4m2", "property": "magnetic ground state among collinear orders", "method": {"name": "r²SCAN+U (U = 1.7 eV on Mn)", "program": "dft", "known_error": "On oxides and halides with a U in our tests, it told rightly whether a magnet has a net moment or is an antiferromagnet in 158 of 184, missed measured ordered moments by 0.3 μB on average, and gave an order to 10 of 11 that really have none. Its competing phases and elements may have used one too. Put on one zero, their energies agreed within 0.13 meV per atom in nine of ten, but about one magnetic run in fifty ended in another state."}, "notes": ["The moments are spins alone, and a site's is that within a sphere whose radius is about 0.4 of its atom's shortest bond.", "In our tests on oxides of divalent Mn or Ni, the gap in r²SCAN with a U was mostly too narrow, by up to 1.8 eV."], "caution": "Some of these results are doubtful; see the notes after them.", "structure": {"cell": {"a": 6.79, "c": 6.148}, "sites": [["Mn", "2a", 0, 0, 0], ["Zr", "2c", 0, 0.5, 0.25], ["As", "2b", 0, 0, 0.5], ["As", "2d", 0, 0.5, 0.75], ["O", "8i", 0.191, 0, 0.6742], ["O", "8i", 0.3173, 0, 0.0628]], "relaxed_in": "r²SCAN+U (U = 1.7 eV on Mn)", "starting_structure": "a calculated one from the Alexandria database"}, "values": {"magnetic_order": "antiferromagnetic", "kind_of_order_is_decided_in_this_method": true, "net_moment_μB_per_formula_unit": 0.0, "site_moments_μB": {"Mn": [4.31, -4.31]}, "list_of_orders": [{"order": "the ground state's order (spins opposed in half of the Mn–Mn pairs at 5.70 Å, none at 6.15 Å and all at 6.79 Å)", "energy_meV_per_magnetic_atom": -4.2}, {"order": "spins opposed in half of the Mn–Mn pairs at 5.70 Å, all at 6.15 Å and all at 6.79 Å", "energy_meV_per_magnetic_atom": -4.1}, {"order": "spins opposed in half of the Mn–Mn pairs at 5.70 Å, all at 6.15 Å and half at 6.79 Å", "energy_meV_per_magnetic_atom": -2.3}, {"order": "spins opposed in all of the Mn–Mn pairs at 5.70 Å, none at 6.15 Å and none at 6.79 Å", "energy_meV_per_magnetic_atom": -1.1}, {"order": "parallel spins", "energy_meV_per_magnetic_atom": 0}]}, "ground_state": {"method": "r²SCAN+U", "program": "dft", "energy_above_hull_meV_per_atom": 0}, "notes_on_the_results": {"notes": ["By their coarse meshes of k-points, the list's energies can be several meV off.", "Spins are opposed in half of the Mn–Mn pairs at 5.70 Å and in none at 6.15 Å. The spins form alternating (110) layers, 4.8 Å apart.", "This is the lowest state found from five collinear starts. The list's distances and energies, per Mn, are from rougher runs with fewer k-points, on the structure relaxed from parallel spins. With the full k-points, and relaxed only where that promised a gain, this state lies 4.2 meV per Mn below parallel spins. Relaxing this order promised next to no gain, so its structure is the one to which the parallel start relaxed."]}}